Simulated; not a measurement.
{"formula": "C6H11N3O6", "space_group": "P-1", "property": "effective masses", "method": {"name": "r²SCAN+rVV10 without spin–orbit coupling or phonons, as the bare bands' conductivity masses, averaged over each edge's carriers at 300 K", "program": "The DFT code and BoltzTraP2 26.3.1"}, "notes": ["A carrier's mass is the harmonic mean over directions.", "The distance to the next band is the least at one k-point, among the states within 0.1 eV of the edge.", "A density-of-states mass gives the effective density of states at 300 K, and can lie under the conductivity mass where a band isn't parabolic.", "Values are capped at 50 mₑ. A heavier mass is only rough, and the interpolation's noise can make it far too light.", "Coordinates of k are in the reciprocal axes of the conventional cell.", "The remaining notes are on the crystal's structure and ground state.", "In a crystal of molecules, the gap in r²SCAN+rVV10 was typically 35 to 45% narrower than by G₀W₀ in our tests."], "caution": "Some of these results are doubtful; see the notes after them.", "structure": {"cell": {"a": 6.278, "b": 6.444, "c": 11.44, "alpha": 88.44, "beta": 79.07, "gamma": 82.27}, "sites": [["C", "2i", 0.0608, 0.2193, 0.2523], ["C", "2i", 0.1314, 0.6764, 0.8864], ["C", "2i", 0.224, 0.6657, 0.5664], ["C", "2i", 0.2347, 0.1284, 0.3158], ["C", "2i", 0.2484, 0.1544, 0.0385], ["C", "2i", 0.2605, 0.6276, 0.7779], ["H", "2i", 0.1524, 0.5403, 0.5328], ["H", "2i", 0.1669, 0.6537, 0.975], ["H", "2i", 0.175, 0.1921, 0.6972], ["H", "2i", 0.1845, 0.8091, 0.5187], ["H", "2i", 0.1926, 0.1896, 0.9549], ["H", "2i", 0.2905, -0.0135, 0.0485], ["H", "2i", 0.2996, 0.1419, 0.565], ["H", "2i", 0.4003, 0.625, 0.5559], ["H", "2i", 0.426, 0.5501, 0.7549], ["H", "2i", 0.3876, 0.2358, 0.0426], ["H", "2i", 0.4825, 0.0424, 0.7022], ["O", "2i", 0.0359, 0.7788, 0.1872], ["O", "2i", 0.2096, 0.1452, 0.4241], ["O", "2i", 0.2249, 0.6089, 0.3088], ["O", "2i", 0.3211, 0.1674, 0.6451], ["O", "2i", 0.3515, 0.6023, 0.1182], ["O", "2i", 0.4068, 0.0323, 0.247], ["N", "2i", 0.0664, 0.2299, 0.1338], ["N", "2i", 0.1397, 0.6929, 0.6937], ["N", "2i", 0.2062, 0.6618, 0.2054]], "relaxed_in": "r²SCAN+rVV10", "starting_structure": "a measured one from the Crystallography Open Database"}, "values": {"electron_mass_mₑ": 9.5, "electron_masses_by_direction_mₑ": {"at 5° from the normal to the ab plane": 4.8, "at 6° from b": 11, "at 8° from the normal to the bc plane": "over 50"}, "electron_density_of_states_mass_mₑ": 9.9, "effective_density_of_conduction_states_at_300_K_per_cm3": 7.8e+20, "conduction_bottom_at": "zone-boundary point k = (0.5, 0, 0.5)", "distance_to_the_next_conduction_band_eV": 0.01, "hole_mass_mₑ": "over 50", "hole_masses_by_direction_mₑ": {"at 22° from [10−1]": "over 50", "at 15° from [101]": "over 50", "at 4° from b": "over 50"}, "hole_density_of_states_mass_mₑ": 28, "effective_density_of_valence_states_at_300_K_per_cm3": 3.7e+21, "valence_top_at": "zone-boundary point k = (0.5, 0, 0.5)", "distance_to_the_next_valence_band_eV": 0.01}, "ground_state": {"method": "r²SCAN+rVV10", "program": "dft", "energy_above_hull_meV_per_atom": 327, "magnetic_order": "none"}, "notes_on_the_results": {"notes": ["Electrons, whose edge lies at the zone-boundary point k = (0.5, 0, 0.5): 4.80 mₑ at 5° from the normal to the ab plane, 10.8 at 6° from b and 70 at 8° from the normal to the bc plane, with a harmonic mean of 9.52. Their density-of-states mass, with all bands and valleys, is 9.87 mₑ. At the edge's own wavevector, the next band lies 0.21 eV higher. Among the states within 0.1 eV of the edge, that vertical distance falls to about 0.01 eV.", "Holes, whose edge lies at the zone-boundary point k = (0.5, 0, 0.5): 300 mₑ at 22° from [10−1], 540 at 15° from [101] and 1100 at 4° from b, with a harmonic mean of 490. Their density-of-states mass, with all bands and valleys, is 28.1 mₑ. At the edge's own wavevector, the next band lies 0.06 eV lower. Among the states within 0.1 eV of the edge, that vertical distance falls to about 0.01 eV.", "HSE06 puts the valence top at zone-boundary point k = (0, 0.5, 0), so the holes' masses may differ from these.", "The remaining notes are on the crystal's structure and ground state.", "Its volume ends 7% smaller than in the measured structure from which it began. The calculation leaves out thermal and zero-point expansion."], "on_the_method": {"known_error": "We have no test on crystals of molecules or on bands as narrow as its electrons' and holes', whose masses depend strongly on the functional, and whose real carriers often hop as small polarons."}}, "run_times": {"this_property": ["r²SCAN+rVV10 single point with band energies, 5 runs (52 atoms, 24 k-points): from 6 s (bands at 7 k-points) to 45 s (bands at 320 k-points) on 16 vCPUs (AMD EPYC), summing to 2.3 min.", "BoltzTraP2, band interpolation and Boltzmann transport (52 atoms, 6 bands, 340 irreducible k-points): 5 s on 4 vCPUs (AMD EPYC).", "Together these used 37 vCPU-minutes."]}}